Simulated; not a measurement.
{"formula": "Fe2BeSi", "space_group": "I4/mmm", "property": "magnetic ground state among collinear orders", "method": {"name": "r²SCAN", "program": "dft", "known_error": "On metals of V to Ni other than oxides and halides in our tests, it told rightly whether a magnet has a net moment or is an antiferromagnet in 82 of 96, made strong magnets' net moments 14% too large on average, and gave moments to 13 of 22 that have no magnetic order. Its competing phases and elements may have used any of our builds. Put on one zero, their energies agreed within 0.13 meV per atom in nine of ten, but about one magnetic run in fifty ended in another state."}, "notes": ["The moments are spins alone, and a site's is that within a sphere whose radius is about 0.4 of its atom's shortest bond.", "r²SCAN puts the magnetic metals Cr, Fe and Co too low in energy beside many of their compounds, so one that has been made can seem unstable, most of all where that element is among its competing phases.", "Plain r²SCAN's moments in the antiferromagnetic metals that we tested were about right where the measured ones are large, but 1 to 2 μB too high where those are about 2 μB or less. Plain r²SCAN also gives moments, small or large, to many metals that have no magnetic order."], "caution": "Some of these results are doubtful; see the notes after them.", "structure": {"cell": {"a": 3.932, "c": 5.12}, "sites": [["Fe", "4d", 0, 0.5, 0.25], ["Be", "2a", 0, 0, 0], ["Si", "2b", 0, 0, 0.5]], "relaxed_in": "r²SCAN", "starting_structure": "a calculated one from the Materials Project"}, "values": {"magnetic_order": "antiferromagnetic", "kind_of_order_is_decided_in_this_method": true, "net_moment_μB_per_formula_unit": 0.0, "site_moments_μB": {"Fe": [1.56, -1.56]}, "list_of_orders": [{"order": "parallel spins (0.7 μB on Fe)", "energy_meV_per_magnetic_atom": 0}, {"order": "spins opposed in 1/6 of the Fe–Fe pairs at 2.67 Å (0.8 μB on Fe)", "energy_meV_per_magnetic_atom": 15.1}, {"order": "the ground state's order (spins opposed in 2/3 of the Fe–Fe pairs at 2.67 Å)", "energy_meV_per_magnetic_atom": 27}, {"order": "spins opposed in half of the Fe–Fe pairs at 2.67 Å (0.8 μB on Fe)", "energy_meV_per_magnetic_atom": 29}]}, "ground_state": {"method": "r²SCAN", "program": "dft", "energy_above_hull_meV_per_atom": 72}, "notes_on_the_results": {"notes": ["By their coarse meshes of k-points, the list's energies can be several meV off.", "The crystal's relaxation began in space group Fm-3m with 4 atoms in the primitive cell, and didn't keep that symmetry.", "Spins are parallel out to 2.56 Å, and opposed in all of the Fe–Fe pairs at 2.78 Å and in all at 3.78 Å. The spins form alternating (100) layers, 2.0 Å apart. In the usual cubic axes of the undistorted crystal, they are (110) layers.", "This is the lowest state found from 14 collinear starts. The list's distances and energies, per Fe, are from rougher runs with fewer k-points, on the structure relaxed from parallel spins. With the two compared states relaxed and with the full k-points, this state lies 33 meV per Fe below parallel spins. The list leaves out further states, from +31 up.", "This order ends lower than in the list, after a relaxation that strains the crystal by up to 4.4%."]}}